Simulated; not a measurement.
{"formula": "CaAgSb", "space_group": "Pnma", "property": "point defect", "of": {"defect": "Sn on Sb's site"}, "method": {"name": "HSE06 supercell at one k-point, with the atoms held where r²SCAN left them after a search in PBEsol, and corrected for its size", "program": "VASP 6.6.1, with our DFT code for the band gap and the permittivities, and pydefect 0.10.1 for the correction", "known_error": "Only two deep acceptors' levels were checked, which were 0.06 and 0.13 eV deeper than measured."}, "notes": ["Charges from +1 to −1 were calculated, in a supercell of 48 atoms whose images lie 11.5 Å apart. There, at one mean-value k-point, away from Γ, VASP relaxed six defect structures with PBEsol, and then, with r²SCAN, the best at each charge that the defect held. A relaxation stops, often at its first step in the second functional, once it is predicted to gain under 4 meV more in the first or 8 meV in the second, and that gain is counted. One that runs out of steps may have up to 50 meV left. The size correction (after Kumagai and Oba) uses a static permittivity of 19 to 21 by axis.", "Only the nearest neighbours are listed, so longer bonds may be left out.", "A shallow level's depth isn't the hybrid's own, since the model takes its mass and permittivity from the study in r²SCAN.", "The remaining notes are on the crystal's structure and ground state.", "A real form can lie above another if it is made at high pressure or temperature. DFT can also misrank two forms, as r²SCAN puts rutile above anatase, and hcp Co above bcc."], "caution": "The crystal's structure or ground state is in some doubt; see the notes after the results.", "structure": {"cell": {"a": 7.713, "b": 4.586, "c": 8.47}, "sites": [["Ca", "4c", 0.0223, 0.25, 0.1932], ["Ag", "4c", 0.1382, 0.25, 0.5634], ["Sb", "4c", 0.2566, 0.25, 0.8847]], "relaxed_in": "r²SCAN", "starting_structure": "a measured one from the Crystallography Open Database"}, "values": {"host_band_gap_eV": 0.42, "stable_charges": [0, -1], "transition_levels": [{"charges": "0/-1", "above_valence_band_eV": 0.0, "below_conduction_band_eV": 0.42, "kind": "shallow acceptor"}]}, "ground_state": {"method": "r²SCAN", "program": "our DFT code", "energy_above_hull_meV_per_atom": 7, "magnetic_order": "none"}, "notes_on_the_results": {"notes": ["VASP then ran HSE06 on two of the defect's structures and on the perfect cell, with the atoms held. Those are the states that were stable in r²SCAN or might become so, and the hybrid hasn't tested any other charge. The valence-band top is the perfect cell's highest level, moved by r²SCAN's step from its k-point to the true top, and the gap of 0.4 eV is HSE06's by our DFT code. These values leave out spin–orbit coupling, which narrows the ground state's gap by 0.07 eV.", "As the Fermi level rises through the gap, the defect's charge goes from 0 to −1. (0/−1) is shallow: no deeper state of its hole was found, and a hydrogen-like model with a calculated band mass of 0.17 free-electron masses binds it by under 0.01 eV. No positive state was found to be stable in the gap.", "Counting from the valence-band top, the study from r²SCAN's energies, in the same gap, has (0/−1) shallow, under 0.01 eV from the valence-band top by a hydrogen-like model.", "At a charge of −1, it has 4 Ag at 2.77 to 2.90 Å and 5 Ca at 3.16 to 3.29 Å, where Sb had 4 Ag at 2.87 to 2.98 Å and 5 Ca at 3.18 to 3.29 Å.", "The remaining notes are on the crystal's structure and ground state.", "The crystal lies 7 meV per atom above another structure of this formula, one built by analogy with a form of CaAgAs, in space group P-62m.", "In r²SCAN, a gap as narrow as this crystal's is often half the real one, or less."]}, "run_times": {"this_property": ["Our DFT code, r²SCAN single point (12 atoms, 45 k-points): 9 s on 4 vCPUs (AMD EPYC).", "Our DFT code, HSE06 single point with band energies, 4 runs (12 atoms, 54 k-points): from 2.4 min (bands at 4 k-points) to 4.7 min (bands at 13 k-points) on 16 vCPUs (AMD EPYC), summing to 13 min.", "Our DFT code, r²SCAN single point with band energies (12 atoms, 72 k-points, bands at 4 k-points): 13 s on 4 vCPUs (AMD EPYC).", "Our DFT code, r²SCAN DFPT Γ-point phonons, permittivity and Born charges with their ground state (12 atoms, 144 k-points, further k-points of its own for the field's response): 4.0 min on 16 vCPUs (AMD EPYC).", "pydefect, finite-size charge corrections, 7 runs: 2 to 3 s each on 4 vCPUs, summing to 20 s.", "Its runs, timed or not, include those on the perfect crystal, and the semilocal search for the defect's structures."]}}